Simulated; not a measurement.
{"formula": "C11H9AuCl3N", "space_group": "P-1", "property": "orbital make-up of the electronic states", "method": {"name": "r²SCAN+rVV10, with Löwdin's projections of the states", "program": "our DFT code", "known_error": "In our tests on 61 crystals, our DFT code and VASP agreed within 0.05 eV on a centre and 1 point on a share nine times in ten, but another choice of orbitals often changes a share by 10 to 60% of itself, and typically moves a centre by 0.1 eV, or by 0.3 for an early metal's d and 0.7 for a metal's p."}, "notes": ["Our DFT code projects the states on free atoms' orbitals, made orthogonal by Löwdin's method, and our own script averages over energy, so counts and shares are approximate.", "A shell's centre is the mean energy of the middle 80% of its filled states, over all its element's atoms, and its marks are the means around their 10% and 90% points. Its count includes its share of the bonds, so a formally empty shell has one too.", "Energies are from the valence-band top, and states are counted down to −12 eV. A shell may have gaps between its marks, so its centre is a mean and needn't be a level. Weight in a distant band can pull a mark far out, and the centre too.", "The shares of the highest filled and the lowest empty state are means over any states that are degenerate with them. Those within 0.3 eV can differ, since a flatter band nearby can outweigh that state.", "The rest of the states lies in shells that aren't named, such as most elements' outer s, or in no orbital, as between the atoms. Most metals' empty p shells aren't projected on, so their neighbours' counts and shares take in part of that weight.", "These states are calculated without spin–orbit coupling, which would split Au 5d."], "caution": "Some of these results are doubtful; see the notes after them.", "structure": {"cell": {"a": 7.923, "b": 9.186, "c": 9.906, "alpha": 65.62, "beta": 82.87, "gamma": 68.61}, "sites": [["N", "2i", 0.0448, 0.3247, 0.2856], ["H", "2i", -0.0006, 0.7123, 0.2578], ["H", "2i", 0.1892, 0.5223, 0.9665], ["H", "2i", 0.2736, 0.1075, 0.3489], ["H", "2i", 0.3209, 0.5578, 0.3494], ["H", "2i", 0.2968, 0.2816, 0.6588], ["H", "2i", 0.2979, 0.8662, 0.015], ["H", "2i", 0.399, 0.9009, 0.2227], ["H", "2i", 0.464, 0.2498, 0.3888], ["H", "2i", 0.4967, 0.3471, 0.0772], ["Au", "2i", 0.101, 0.8228, 0.7051], ["C", "2i", 0.0363, 0.5075, 0.7424], ["C", "2i", 0.0638, 0.5777, 0.2815], ["C", "2i", 0.22, 0.2413, 0.3292], ["C", "2i", 0.2232, 0.4155, 0.8029], ["C", "2i", 0.2435, 0.4919, 0.3303], ["C", "2i", 0.2812, 0.4346, 0.9206], ["C", "2i", 0.3238, 0.3217, 0.3521], ["C", "2i", 0.3406, 0.2952, 0.7509], ["C", "2i", 0.4312, 0.7868, 0.0667], ["C", "2i", 0.4535, 0.334, 0.9845], ["C", "2i", 0.4884, 0.8059, 0.1836], ["Cl", "2i", 0.0403, 0.1385, 0.0898], ["Cl", "2i", 0.232, 0.7878, 0.4941], ["Cl", "2i", 0.2617, 0.9903, 0.6904]], "relaxed_in": "r²SCAN+rVV10", "starting_structure": "a measured one from the Crystallography Open Database"}, "values": {"filled_shells": {"N 2p": {"electrons_per_atom": 3.5, "centre_eV": -5.69, "lower_mark_eV": -10.6, "upper_mark_eV": -1.9}, "H 1s": {"electrons_per_atom": 0.7, "centre_eV": -5.42, "lower_mark_eV": -9.6, "upper_mark_eV": -2.5}, "Au 5d": {"electrons_per_atom": 9.0, "centre_eV": -4.12, "lower_mark_eV": -6.1, "upper_mark_eV": -1.5}, "C 2p": {"electrons_per_atom": 2.8, "centre_eV": -4.43, "lower_mark_eV": -9.3, "upper_mark_eV": -0.7}, "Cl 3p": {"electrons_per_atom": 5.4, "centre_eV": -1.83, "lower_mark_eV": -4.7, "upper_mark_eV": -0.8}}, "shares_within_0.3_eV_of_the_valence_band_top_percent": {"C 2p": 88, "Cl 3p": 8, "N 2p": 1, "Au 5d": 1, "the rest": 1}, "shares_within_0.3_eV_of_the_conduction_band_bottom_percent": {"Cl 3p": 48, "Au 5d": 32, "N 2p": 9, "C 2p": 3, "H 1s": 1, "the rest": 7}, "shares_of_the_highest_filled_state_percent": {"C 2p": 89, "Cl 3p": 7, "Au 5d": 1, "N 2p": 1, "the rest": 1}, "shares_of_the_lowest_empty_state_percent": {"Cl 3p": 48, "Au 5d": 32, "N 2p": 9, "C 2p": 3, "H 1s": 1, "the rest": 7}}, "ground_state": {"method": "r²SCAN+rVV10", "program": "our DFT code", "energy_above_hull_meV_per_atom": 211, "magnetic_order": "none"}, "notes_on_the_results": {"notes": ["What a shell has below the lowest energy that is counted, as in the 2s bands of N, O and F, is left out, so its count can be short. That limit may run through a band here, so the marks and centres of N 2p may depend on it.", "The remaining notes are on the crystal's structure and ground state.", "Its volume ends 6% smaller than in the measured structure from which it began. The calculation leaves out thermal and zero-point expansion.", "In our tests on crystals of molecules, so narrow a gap in r²SCAN+rVV10 was typically 25 to 40% narrower than HSE06's."]}, "run_times": {"this_property": ["Our DFT code, r²SCAN+rVV10 single point with density of states (50 atoms, 48 k-points, 336-point k-mesh for the density of states): 1.8 min on 16 vCPUs (AMD EPYC)."]}}